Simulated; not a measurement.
{"material": "amorphous SiO₂/largely crystalline HfO₂ with an oxide layer of 75% Al and 25% La", "family": "dipole layers between amorphous silica and largely crystalline hafnia", "design": {"dopant": "Al", "codopant": "La", "share": 25}, "added_cations_1e14_per_cm2": {"Al": 5.44, "La": 1.81}, "method": "Learned potentials made this structure. NEP89 quenched the two films, and PET-MAD relaxed them, and then, with every mass set to 25 u, melted the middle of the stack at 5000 K, held it at 3200 K for 4.5 ps, cooled it to 1400 K in 9 ps and then to 100 K, and relaxed it. r²SCAN at 500 eV (PAW, Γ point, dipole correction) then relaxed it for up to 12 steps, towards 0.12 eV/Å. Atoms tagged 0 stayed where the potentials put them, and those tagged 2 moved as one body. The undoped stacks' and crystalline oxides' values were calculated beforehand in the DFT code, with the same PAW files. A threshold shift is the vacuum step of a blank, which is the same stack with a layer of HfO₂, less this stack's.", "check_against_measurements": "This method missed its check: for six elements, differences between mean shifts were 0.32 V off, where 0.25 was allowed and predicting no change gives 0.44. That supports a large change's direction, and not its size. The other quantities are unchecked. Measured with Al alone, in other stacks: +40 mV for each 10¹⁴/cm² (Suarez-Segovia et al., IEEE Electron Device Letters), and +0.12 V for 0.56 nm of its oxide (Zheng et al., IEEE Transactions on Electron Devices, 2022).", "limits": "There is no silicon channel, gate metal or fixed charge, and the layer was put at the interface by hand. The potentials have no explicit long-range electrostatics. PET-MAD's energies favour large dipoles more than r²SCAN's do, so it probably exaggerates differences between layers. The slab's free faces can set its gap. The melt's height is fixed by an assumed volume for each oxide, which the added thickness mostly repeats.", "note": "This is one small glass. Its step scatters from glass to glass by 0.6 to 1.2 V, depending on the layer, so only the mean of many is a prediction. A state's shares are as the DFT code divides it among the atoms, and another division would give other shares.", "zero_of_the_shifts": "The blank only adds HfO₂ to HfO₂, which should shift nothing, yet its vacuum step lies 0.26 ± 0.05 V from that of the stack with no layer, for an unknown cause. So the zero of these shifts is unsure by about that much, and those from the blank were mostly more negative than the measured ones. This layer's mean shift is negative from the blank and positive from the stack with no layer, so the calculation doesn't show which way it moves a threshold.", "threshold_shift_of_all_cells_V": {"mean": -0.22, "standard_error": 0.081, "cells": 126, "mean_from_the_stack_with_no_layer": 0.052}, "r2SCAN": {"vacuum_step_hafnia_less_silica_eV": -3.073, "slab_gap_eV": 3.085, "highest_filled_state_shares": {"O": 0.93, "Si": 0.03, "Hf": 0.0, "Al": 0.0, "La": 0.03}, "lowest_empty_state_shares": {"O": 0.39, "Si": 0.0, "Hf": 0.61, "Al": 0.0, "La": 0.0}, "threshold_shift_V": 1.734, "largest_force_left_eV_per_angstrom": 0.146, "dopants": {"Al": {"effective_coordination_number": 4.15, "oxygen_bond_angstrom": 1.801, "share_of_its_oxygens_on_Si": 0.3, "share_of_its_oxygens_on_Hf": 0.78}, "La": {"effective_coordination_number": 2.92, "oxygen_bond_angstrom": 2.267, "share_of_its_oxygens_on_Si": 0.71, "share_of_its_oxygens_on_Hf": 0.29}}, "Si_O_Si_bridges": 40, "oxygens_on_one_Si": 16, "O_O_bonds": 0}, "structure_from_the_learned_potentials": {"cell_angstrom": [10.5, 10.5, 29.0], "elements": "O Si O O O O Si O O O Si O O O Si O O Si O Si O Si O O O Si O Si Si O Si Si O O O O Si O O O O O Si O O O O O Si Si Si Si O O O O O O O O Si O O Si Si Si O O Si O Si O Hf O O O Hf Hf Hf O O O Hf Hf O O O Hf Hf O O Hf O O O O Hf O O Hf Hf Hf O O O O O O Hf O Hf O O O O O Hf O Hf Hf O Hf O Hf O O O O O O Hf O Hf O O O O O Hf Hf O O O O Al O Al Al O Al O O O O O Al O La O Al La O O O", "tags": "10101111011001011011101010001011110111000010000100101010010000010110110022222221112212211212111112211222112221112121212121212121221122121211121111111111111111111111", "positions_angstrom": [[5.043, 6.21, 12.613], [9.276, 6.598, 8.943], [1.37, 9.958, 10.387], [2.996, 5.014, 5.226], [7.063, 2.492, 11.112], [7.927, 8.184, 12.046], [3.945, 7.55, 16.485], [8.553, 2.674, 13.338], [1.563, 6.036, 6.957], [8.62, 6.23, 10.367], [8.598, 2.499, 11.769], [9.256, 2.443, 7.511], [2.486, 1.594, 8.951], [5.751, 7.812, 10.675], [8.118, 1.306, 7.4], [8.898, 0.985, 11.124], [10.111, 6.789, 12.382], [5.619, 5.34, 8.497], [3.343, 0.736, 11.379], [2.646, 0.291, 9.915], [5.687, 9.231, 12.912], [3.418, 9.474, 7.48], [1.813, 6.527, 13.436], [8.483, 7.932, 8.425], [3.456, 2.663, 13.336], [4.455, 5.193, 5.929], [5.246, 6.572, 5.567], [1.819, 4.564, 6.294], [2.48, 1.736, 12.391], [4.248, 5.209, 7.587], [4.775, 2.544, 14.303], [0.651, 3.633, 10.486], [0.256, 4.451, 13.597], [1.154, 5.064, 11.114], [0.328, 7.123, 8.89], [3.237, 7.198, 10.981], [6.532, 8.868, 11.568], [1.561, 2.564, 11.328], [0.644, 3.569, 8.798], [4.739, 2.2, 7.643], [10.146, 8.079, 6.516], [4.772, 8.794, 6.905], [8.548, 6.678, 11.93], [6.522, 4.073, 7.978], [7.016, 1.912, 6.366], [3.622, 9.763, 9.083], [6.17, 6.789, 8.025], [6.617, 10.22, 10.721], [5.922, 2.996, 6.887], [5.887, 7.631, 6.652], [7.419, 1.056, 10.39], [8.675, 8.676, 6.999], [1.644, 0.771, 13.386], [8.685, 10.321, 7.048], [9.607, 3.492, 10.968], [0.257, 4.085, 6.191], [2.465, 3.141, 6.815], [1.686, 2.202, 19.269], [2.119, 8.528, 7.334], [7.323, 1.287, 8.814], [10.026, 3.853, 7.644], [3.101, 0.407, 6.747], [5.366, 3.873, 5.627], [4.714, 6.615, 11.069], [0.922, 7.451, 7.396], [5.579, 10.322, 14.091], [6.831, 10.107, 15.127], [9.201, 5.213, 8.044], [0.757, 5.601, 12.609], [5.18, 5.397, 10.047], [3.167, 1.871, 7.495], [7.318, 8.254, 6.162], [9.756, 2.369, 22.244], [8.401, 9.373, 23.705], [3.15, 5.869, 23.714], [8.4, 5.868, 23.706], [9.768, 5.868, 22.237], [7.099, 4.116, 23.343], [9.768, 9.37, 22.236], [9.513, 5.822, 20.126], [5.708, 1.387, 13.645], [4.251, 9.346, 20.052], [1.854, 7.618, 23.344], [7.105, 7.619, 23.336], [1.776, 4.422, 17.942], [8.342, 0.633, 21.754], [5.951, 2.371, 23.772], [8.274, 0.523, 19.611], [7.996, 7.452, 19.633], [3.092, 4.111, 21.763], [5.045, 6.786, 15.641], [1.846, 0.621, 23.351], [4.409, 1.995, 15.879], [0.728, 8.896, 14.321], [3.837, 6.899, 18.034], [1.718, 5.877, 19.937], [8.248, 0.526, 16.129], [0.698, 2.369, 23.774], [5.621, 4.116, 21.959], [6.099, 5.84, 14.192], [3.043, 4.202, 19.483], [4.516, 5.869, 22.242], [0.372, 4.116, 21.961], [5.96, 5.874, 23.764], [7.078, 9.37, 20.015], [9.511, 2.308, 20.169], [3.104, 7.621, 21.76], [5.62, 0.623, 21.96], [4.504, 2.37, 22.251], [1.776, 0.031, 16.476], [3.057, 0.798, 19.694], [4.255, 5.882, 20.147], [5.961, 9.368, 23.766], [7.016, 0.287, 17.936], [5.631, 7.621, 21.948], [1.064, 7.688, 18.292], [7.099, 0.622, 23.343], [9.575, 9.379, 19.747], [4.515, 9.371, 22.244], [2.675, 7.618, 19.628], [3.142, 2.372, 23.732], [5.62, 9.44, 18.559], [8.343, 4.11, 21.755], [5.738, 2.422, 17.624], [0.709, 5.872, 23.768], [9.898, 0.982, 15.23], [3.15, 9.372, 23.716], [4.155, 2.478, 20.13], [0.372, 0.623, 21.96], [3.091, 0.633, 21.765], [0.382, 9.577, 17.929], [4.888, 4.241, 18.155], [1.847, 4.116, 23.35], [8.392, 2.371, 23.723], [4.083, 10.137, 14.684], [0.383, 7.62, 21.951], [7.046, 2.494, 19.264], [8.356, 7.621, 21.75], [8.235, 4.071, 19.704], [0.332, 5.778, 18.33], [6.935, 5.573, 19.596], [0.708, 9.366, 23.767], [4.352, 9.093, 16.96], [2.5, 7.587, 15.916], [3.616, 0.221, 16.282], [8.95, 6.879, 18.007], [0.84, 0.085, 14.786], [1.163, 7.288, 14.91], [5.576, 3.946, 14.502], [5.364, 5.951, 18.724], [1.839, 9.713, 19.377], [9.251, 9.096, 16.654], [10.477, 6.457, 15.979], [9.655, 3.928, 18.185], [7.76, 6.326, 15.44], [0.046, 2.446, 18.692], [9.759, 0.934, 18.054], [2.054, 8.711, 12.115], [7.774, 5.641, 12.908], [8.924, 7.309, 16.293], [9.026, 4.126, 14.863], [4.332, 0.788, 18.047], [7.323, 2.383, 16.428], [6.267, 7.551, 18.418]]}, "structure_after_r2SCAN": {"cell_angstrom": [10.5, 10.5, 29.0], "elements": "O Si O O O O Si O O O Si O O O Si O O Si O Si O Si O O O Si O Si Si O Si Si O O O O Si O O O O O Si O O O O O Si Si Si Si O O O O O O O O Si O O Si Si Si O O Si O Si O Hf O O O Hf Hf Hf O O O Hf Hf O O O Hf Hf O O Hf O O O O Hf O O Hf Hf Hf O O O O O O Hf O Hf O O O O O Hf O Hf Hf O Hf O Hf O O O O O O Hf O Hf O O O O O Hf Hf O O O O Al O Al Al O Al O O O O O Al O La O Al La O O O", "tags": "10101111011001011011101010001011110111000010000100101010010000010110110022222221112212211212111112211222112221112121212121212121221122121211121111111111111111111111", "positions_angstrom": [[4.844, 6.153, 12.554], [9.276, 6.598, 8.943], [1.348, 10.053, 10.334], [2.996, 5.014, 5.226], [7.025, 2.423, 11.1], [7.974, 8.132, 11.974], [3.891, 7.52, 16.286], [8.474, 2.621, 13.32], [1.563, 6.036, 6.957], [8.7, 6.205, 10.369], [8.555, 2.434, 11.752], [9.256, 2.443, 7.511], [2.486, 1.594, 8.951], [5.764, 7.701, 10.658], [8.118, 1.306, 7.4], [8.859, 0.912, 11.134], [9.967, 6.542, 12.565], [5.619, 5.34, 8.497], [3.41, 0.822, 11.32], [2.696, 0.316, 9.928], [5.74, 9.141, 12.843], [3.418, 9.474, 7.48], [1.789, 6.386, 13.311], [8.483, 7.932, 8.425], [3.534, 2.753, 13.197], [4.455, 5.193, 5.929], [5.246, 6.572, 5.567], [1.819, 4.564, 6.294], [2.53, 1.782, 12.321], [4.248, 5.209, 7.587], [4.817, 2.512, 14.152], [0.611, 3.601, 10.461], [0.302, 4.199, 13.636], [1.021, 5.071, 11.101], [0.328, 7.123, 8.89], [3.196, 7.116, 10.707], [6.548, 8.792, 11.497], [1.574, 2.606, 11.288], [0.644, 3.569, 8.798], [4.739, 2.2, 7.643], [10.146, 8.079, 6.516], [4.772, 8.794, 6.905], [8.467, 6.579, 11.921], [6.522, 4.073, 7.978], [7.016, 1.912, 6.366], [3.622, 9.763, 9.083], [6.17, 6.789, 8.025], [6.624, 10.124, 10.626], [5.922, 2.996, 6.887], [5.887, 7.631, 6.652], [7.391, 0.998, 10.375], [8.675, 8.676, 6.999], [1.702, 0.934, 13.38], [8.685, 10.321, 7.048], [9.571, 3.42, 10.952], [0.257, 4.085, 6.191], [2.465, 3.141, 6.815], [1.699, 2.124, 19.02], [2.119, 8.528, 7.334], [7.323, 1.287, 8.814], [10.026, 3.853, 7.644], [3.101, 0.407, 6.747], [5.366, 3.873, 5.627], [4.657, 6.554, 10.993], [0.922, 7.451, 7.396], [5.57, 10.269, 13.964], [6.802, 10.054, 15.024], [9.201, 5.213, 8.044], [0.697, 5.383, 12.677], [5.183, 5.32, 10.04], [3.167, 1.871, 7.495], [7.318, 8.254, 6.162], [9.787, 2.323, 21.967], [8.432, 9.326, 23.427], [3.182, 5.822, 23.437], [8.432, 5.822, 23.429], [9.8, 5.821, 21.96], [7.131, 4.07, 23.066], [9.8, 9.324, 21.958], [9.538, 5.763, 19.856], [5.718, 1.328, 13.5], [4.288, 9.307, 19.812], [1.885, 7.572, 23.067], [7.137, 7.573, 23.058], [1.701, 4.279, 17.717], [8.374, 0.586, 21.477], [5.982, 2.324, 23.495], [8.306, 0.508, 19.346], [7.979, 7.39, 19.37], [3.124, 4.065, 21.486], [5.018, 6.753, 15.495], [1.878, 0.574, 23.074], [4.422, 1.952, 15.71], [0.689, 8.849, 14.018], [3.79, 6.799, 17.799], [1.748, 5.816, 19.65], [8.275, 0.484, 15.91], [0.73, 2.323, 23.496], [5.653, 4.07, 21.682], [6.002, 5.786, 14.047], [3.062, 4.151, 19.2], [4.548, 5.823, 21.964], [0.404, 4.07, 21.684], [5.992, 5.828, 23.487], [7.123, 9.321, 19.745], [9.57, 2.311, 19.888], [3.136, 7.575, 21.483], [5.652, 0.577, 21.682], [4.536, 2.324, 21.974], [1.765, -0.035, 16.287], [3.07, 0.744, 19.431], [4.286, 5.825, 19.894], [5.993, 9.321, 23.488], [7.016, 0.292, 17.717], [5.663, 7.574, 21.67], [1.042, 7.652, 18.081], [7.131, 0.575, 23.066], [9.627, 9.388, 19.536], [4.547, 9.324, 21.966], [2.675, 7.579, 19.368], [3.174, 2.326, 23.455], [5.646, 9.408, 18.317], [8.375, 4.064, 21.478], [5.761, 2.364, 17.385], [0.741, 5.826, 23.491], [9.909, 0.86, 15.011], [3.181, 9.326, 23.438], [4.18, 2.429, 19.869], [0.404, 0.577, 21.683], [3.123, 0.586, 21.488], [0.398, 9.551, 17.692], [4.902, 4.197, 17.9], [1.879, 4.07, 23.073], [8.424, 2.324, 23.446], [4.092, 10.087, 14.553], [0.415, 7.573, 21.674], [7.062, 2.447, 19.071], [8.387, 7.575, 21.473], [8.25, 4.025, 19.425], [0.332, 5.752, 18.047], [6.938, 5.521, 19.332], [0.74, 9.32, 23.49], [4.293, 9.033, 16.814], [2.449, 7.599, 15.725], [3.596, 0.175, 16.101], [8.929, 6.814, 17.762], [0.868, 0.011, 14.536], [1.154, 7.3, 14.676], [5.643, 3.886, 14.442], [5.364, 5.905, 18.452], [1.871, 9.656, 19.135], [9.236, 9.051, 16.472], [10.484, 6.443, 15.786], [9.608, 3.894, 17.85], [7.738, 6.308, 15.23], [0.091, 2.459, 18.381], [9.773, 0.919, 17.803], [1.375, 8.133, 11.372], [7.571, 5.534, 12.726], [8.915, 7.285, 16.061], [8.943, 4.073, 14.84], [4.361, 0.732, 17.823], [7.375, 2.37, 16.242], [6.247, 7.503, 18.172]]}, "run_times": ["melt and quench of 2 cells with the learned potential PET-MAD, 64 runs (164 atoms): 3,128 to 5,920 s each on 4 vCPUs (AMD EPYC).", "r²SCAN relaxation, 128 runs (164 atoms): 128 to 1,549 s each on 16 vCPUs (AMD EPYC, Intel Xeon).", "HSE06 single point, 4 runs (164 atoms): 584 to 747 s each on 16 vCPUs (Intel Xeon)."]}